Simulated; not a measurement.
{"formula": "EuF2", "space_group": "Fm-3m", "property": "the optical frequencies, with the atoms that move in each", "method": {"name": "lattice dynamics at Γ, starting from the crystal as relaxed in PBE+D3", "program": "our DFT code", "run_in": "PBE+D3", "as_run": ["Our DFT code calculated the vibrations at Γ by perturbation theory in PBE+D3, for the relaxed crystal, in its magnetic order."], "in_general": "The harmonic frequencies at the zone centre of the primitive cell are calculated in the ground state's own method and magnetic order, for a metal or an insulator. They leave out the longitudinal shift, anharmonicity and the rest of the zone, so they can't show that a crystal is stable. Against 15 or more crystals' measurements, r²SCAN's and HSE06's highest frequency was typically 2 or 3% off, more if soft. Our DFT code gives the force constants, or VASP the forces on displaced atoms, from which our own scripts take them. The scripts impose the crystal's symmetry and the acoustic sum rule, and find the modes.", "caveats": ["The ground state's runs didn't search the filling of the open d or f shell, so a state of lower energy, perhaps with a gap, may have been missed."]}, "notes": ["Our DFT code calculated the vibrations at Γ by perturbation theory in PBE+D3, for the relaxed crystal, in its magnetic order."], "structure": {"cell": {"a": 5.836}, "sites": [["Eu", "4a", 0, 0, 0], ["F", "8c", 0.25, 0.25, 0.25]], "relaxed_in": "PBE+D3", "starting_structure": "a measured one from the Crystallography Open Database"}, "values": {"lowest_optical_vibration_at_Γ_in_cm⁻¹": 169, "highest_vibration_at_Γ_without_the_longitudinal_shift_in_cm⁻¹": 276}, "notes_on_the_results": {"notes": ["Optical vibrations at Γ in cm⁻¹, each with the element that has the largest share of its kinetic energy: 169 (×3, 80% F), 276 (×3, 100% F).", "Each element's frequency in cm⁻¹, if one of its atoms moved in every primitive cell, all in step, with the other atoms held, as a root mean square over sites and directions: Eu 76 and F 222. The root mean square of all the frequencies at Γ, with the three acoustic ones as zero, is 187 cm⁻¹."]}, "run_times": {"this_calculation": ["Our DFT code, PBE+D3 DFPT Γ-point phonons with their ground state (3 atoms, 16×16×16 k-mesh, spin-polarised): 27 s on 16 vCPUs (AMD EPYC)."]}}